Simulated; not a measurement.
{"step": "Al(N(CH3)2)(hfac)* → Al(N(CH3)2)* + hfac*", "abbreviations": {"hfac": "hexafluoroacetylacetonate, C5HO2F6"}, "face": "η₂-CuAl(001)", "about": "Part of a network of reactions for the thermal atomic layer deposition of CuAl on itself. The slab was cut from the crystal at rev-vdW-DF2's lattice (a = 12.064, b = 4.085, c = 6.914 Å), and is 11.3 Å thick, with its lowest 70% of atoms held and Al and Cu outermost. That cell is monoclinic, with β = 124.9°. In rev-vdW-DF2 it had the lowest surface energy of 43 endings of 6 low-index faces that aren't polar, each in its smallest cell, at chemical potentials midway between those of the film's equilibria with its two neighbouring solids. In rev-vdW-DF2's tests of this slab with Cl, CO and an adatom, a finer k-mesh than the energies' moved an energy of adsorption by up to 0.02 eV (1.6%), a wider cell (where the site was the same) by 0.01 eV (1.1%), and more held layers by 0.05 eV (3.6%), where the percentages are of those energies' mean size. The film is taken to be this form of the crystal, though it may grow in another, or be amorphous.", "method": "Plane-wave PAW DFT in our DFT code. rev-vdW-DF2 made the structures and vibrations, from starts that learned potentials proposed, and r²SCAN+rVV10, optB88-vdW and RPBE are single points on those structures. optB88-vdW is close kin to rev-vdW-DF2, so their agreement shows little, and RPBE has no dispersion, so it binds large fragments too weakly. A star marks what is adsorbed. Each fragment is alone in its cell on a clean face, where a film that grows is crowded and rough. Energies are electronic, with no zero-point energy unless they say so. The slab is Al72Cu66, with its lowest 96 atoms held, in a cell of 1.48 nm² by 30 Å, with a dipole correction. Its k-mesh is 2×2 shifted for structures and 3×3 shifted for energies, which are extrapolated from a Gaussian smearing of 0.2 eV. Each energy had a search for lower electronic states. rev-vdW-DF2's also tested for a magnet, and the other methods have spin only where it found one. Wavenumbers are with the slab held still, so by the reduced mass the stretch of a bond to one of its atoms is too low, by up to about half where that atom is much the lighter. Reactants and products are each at their lowest found, and apart, from runs that aren't among those timed here. Atoms count as bonded within 1.22 times the sum of their covalent radii plus 0.1 Å, and hollows of different stacking aren't told apart.", "search": "The learned potential PET-MAD began 32 scans, and refined the lowest, which it also tried at 24 other places. Another learned potential climbed from 32 copies of the lowest tops. DFT tried 4 of the lowest paths, and a lower one may exist. Moves between sites and conformers are taken to be faster than the step. One calculator jumped between all these structures, which is the likely cause of any warning on its trajectory's energy.", "known_errors": ["Against 15 barriers of small molecules on Ru, Rh, Ir and NiAl, derived from measurements (three are those of functionals that match molecular beams, one of them RPBE), the mean absolute error was 0.41 eV (46% of the mean size) in rev-vdW-DF2, 0.50 (55%) in r²SCAN+rVV10, 0.35 (39%) in optB88-vdW and 0.16 (18%) in RPBE. On average rev-vdW-DF2 put the 7 from the gas 0.56 eV (77%) too low, the 5 splittings on the surface 0.29 eV (31%) too low and the 3 recombinations 0.28 eV (22%) too high. In rev-vdW-DF2, 29 differences between them of over 0.2 eV (0.87 on average) were 58% off, and 86% had the right sign. So rev-vdW-DF2 missed our pass mark (0.2 eV and 25%, with differences under 50% off and 85% right in sign). RPBE met it. Trends between faces are barely tested. No measured case had a halogen, a precursor or a large ligand, or was on Mo or a silicide.", "In all 26 whole reactions that were checked against tabulated enthalpies (of metal halides, carbonyls and RuO₄), all four methods put the way from the gaseous precursor to the film too far uphill, by a mean 1.6 to 1.9 eV a molecule (47% to 57% of the mean size). Their spread doesn't show this error, and how it's shared among the steps is unknown.", "A random 162 steps were searched again on PET-MAD alone, about three times as hard and from another seed. In rev-vdW-DF2 its top was over 0.1 eV lower (about 14% of a typical barrier) in 24, and that much higher in 11. Only 10 of the lower ones were converged saddles that lead to the products, and those were at most 0.5 eV lower.", "As a test of the program alone, VASP made r²SCAN+rVV10 single points on the same structures for 1099 steps of smaller fragments without spin. Its barriers differed from our DFT code's by a mean 0.004 eV (0.6% of their mean size), and by at most 0.03."], "outcome": "The top is a saddle that was converged on DFT's forces, with a negative curvature along its mode. DFT relaxations from its two sides gave the structures before and after it. Those could stop at 0.05 eV/Å, so either may be a shelf and no true minimum.", "top_above_the_reactants_eV": {"rev-vdW-DF2": 1.5, "r²SCAN+rVV10": 1.89, "optB88-vdW": 1.38, "RPBE": 1.44, "range": "0.51 eV, 33% of their mean size (0.51 eV without RPBE)"}, "reaction_energy_eV": {"rev-vdW-DF2": 0.81, "r²SCAN+rVV10": 1.1, "optB88-vdW": 0.75, "RPBE": 0.58, "range": "0.52 eV, 64% of their mean size (0.35 eV without RPBE)", "signs": "agree"}, "rates": {"about": "By transition-state theory, at kT/h over the highest in free energy of the top and the two sides, with no tunnelling, diffusion or count of equivalent paths. Where two fragments meet, a constant is per site, and is to be multiplied by both coverages. The adsorbate's atoms vibrate harmonically on a rigid slab, with imaginary modes and those under 50 cm⁻¹ raised to that, which understates the entropy of what is loosely bound.", "°C": [200, 300, 400], "forward": {"rev-vdW-DF2_zero_point_change_to_the_top_eV": -0.06, "rev-vdW-DF2_prefactor_over_the_top_at_300_°C_per_s": "2.7e+13", "log10_rate_constant_per_s": {"rev-vdW-DF2": [-2.0, 0.8, 2.7], "r²SCAN+rVV10": [-6.1, -2.7, -0.2], "optB88-vdW": [-0.7, 1.8, 3.6], "RPBE": [-1.4, 1.3, 3.1], "range": [5.4, 4.5, 3.8], "range_without_RPBE": [5.4, 4.5, 3.8]}}, "backward": {"rev-vdW-DF2_zero_point_change_to_the_top_eV": -0.02, "rev-vdW-DF2_prefactor_over_the_top_at_300_°C_per_s": "6.7e+12", "log10_rate_constant_per_s": {"rev-vdW-DF2": [5.7, 7.0, 7.9], "r²SCAN+rVV10": [4.6, 6.0, 7.1], "optB88-vdW": [6.3, 7.5, 8.3], "RPBE": [3.9, 5.5, 6.6], "range": [2.4, 2.0, 1.7], "range_without_RPBE": [1.7, 1.5, 1.2]}}}, "in_rev-vdW-DF2": {"apart": {"Al(N(CH3)2)(hfac)*": "Al to 3 Al and 2 Cu; N to 1 Al; O to 1 Al (×2); C to 1 Al", "Al(N(CH3)2)*": "Al to 3 Al and 2 Cu; N to 1 Al", "hfac*": "O to 1 Al (×2); C to 1 Al"}, "along_the_path": {"before": {"eV_against_the_top_on_the_structures_mesh": -1.46, "parting_Al1–O16_Å": 1.87, "bonded": "Al to 3 Al and 2 Cu; N to 1 Al; O to 1 Al (×2); C to 1 Al"}, "top": {"eV_against_the_top_on_the_structures_mesh": 0.0, "parting_Al1–O16_Å": 4.01, "bonded": "Al to 2 Al and 1 Cu; N to 1 Al; O to 1 Al (×2); C to 1 Al"}, "after": {"eV_against_the_top_on_the_structures_mesh": -0.03, "parting_Al1–O16_Å": 4.49, "bonded": "Al to 2 Al and 1 Cu; N to 1 Al; O to 1 Al (×2); C to 1 Al"}}, "at_the_top": {"bonds_to_the_slab_Å": {"Al1–Cu(s)": [2.42], "Al1–Al(s)": [2.85, 3.08], "N6–Al(s)": [2.0], "O11–Al(s)": [1.78], "C15–Al(s)": [2.13], "O16–Al(s)": [1.76]}, "own_bonds_Å": {"Al1–N6": 2.01, "C2–N6": 1.48, "N6–C7": 1.48, "O11–C12": 1.34, "C12–C13": 1.35, "C13–C15": 1.49, "C15–O16": 1.4, "C15–C17": 1.52, "C17–F18": 1.39, "C17–F19": 1.36, "C17–F20": 1.35, "C12–C21": 1.51, "C21–F22": 1.38, "C21–F23": 1.35, "C21–F24": 1.36}, "bader_charge_e": -2.38, "bader_charges_e": {"Al1": 0.95, "C2": 0.26, "N6": -1.53, "C7": 0.28, "O11": -1.35, "C12": 0.6, "C13": -0.04, "C15": 0.09, "O16": -1.31, "C17": 1.65, "F18": -0.67, "F19": -0.65, "F20": -0.62, "C21": 1.69, "F22": -0.65, "F23": -0.64, "F24": -0.62}, "work_function_eV": {"clean": 4.1, "with_it": 4.55}, "d_band_centre_of_the_bonded_atoms_when_clean_eV": -3.42, "largest_move_of_a_slab_atom_Å": 0.5, "wavenumbers_cm-1": "36i 27 36 46 59 62 77 93 97 98 146 157 180 185 201 209 223 230 243 255 262 286 291 298 336 363 377 418 468 479 486 499 510 550 602 613 648 682 717 780 830 879 882 944 999 1006 1017 1055 1066 1069 1090 1108 1130 1144 1168 1199 1241 1337 1384 1413 1417 1434 1443 1454 1608 2890 2899 2954 2954 2964 3044 3100", "structure_Å": "Al1 0.00 0.00 2.32; C2 2.09 1.81 3.06; H3 2.69 2.71 2.86; H4 2.71 0.94 2.81; H5 1.85 1.79 4.13; N6 0.84 1.82 2.26; C7 -0.02 2.91 2.78; H8 -0.22 2.75 3.86; H9 0.48 3.89 2.67; H10 -0.98 2.95 2.25; O11 4.35 0.23 1.93; C12 5.22 -0.50 2.65; C13 5.32 -1.84 2.73; H14 6.11 -2.24 3.37; C15 4.46 -2.85 2.05; O16 3.16 -2.42 1.79; C17 4.40 -4.10 2.92; F18 3.70 -5.14 2.32; F19 5.64 -4.60 3.19; F20 3.78 -3.91 4.11; C21 6.11 0.38 3.51; F22 6.84 1.27 2.77; F23 7.00 -0.31 4.26; F24 5.36 1.14 4.36; Al(s) 0.94 1.73 0.26; Cu(s) 0.18 -0.81 0.05; Al(s) -1.81 0.70 -0.07; Al(s) 4.43 0.60 0.19; Al(s) 5.56 -3.20 0.26; Al(s) 2.34 -2.26 0.24"}}, "notes": ["Whatever has over nine atoms other than H is in a wider cell than the rest. Each energy is taken against its own cell's clean slab."], "run_times": ["a search for a fragment's poses with the learned potential PET-MAD (162 atoms): 4,007 s on 16 vCPUs (Intel Xeon).", "a search for a step's saddles with the learned potential PET-MAD (162 atoms): 2,928 s on 16 vCPUs (AMD EPYC).", "rev-vdW-DF2 search for a saddle and its ends in our DFT code, with the learned potential PET-MAD choosing the steps, 2 runs (162 atoms): 1,986 to 4,282 s each on 16 vCPUs (AMD EPYC, Intel Xeon).", "rev-vdW-DF2 relaxation of a slab in our DFT code (138 atoms): 83 s on 16 vCPUs (AMD EPYC).", "rev-vdW-DF2 single point on a slab in our DFT code, with a search for lower electronic states, 3 runs (138 to 162 atoms): 58 to 1,078 s each on 16 vCPUs (AMD EPYC, Intel Xeon).", "r²SCAN+rVV10 single point on a slab in our DFT code, with a search for lower electronic states, 2 runs (138 to 162 atoms): 311 to 416 s each on 16 vCPUs (AMD EPYC).", "optB88-vdW single point on a slab in our DFT code, with a search for lower electronic states, 2 runs (138 to 162 atoms): 167 to 238 s each on 16 vCPUs (AMD EPYC, Intel Xeon).", "RPBE single point on a slab in our DFT code, with a search for lower electronic states, 2 runs (138 to 162 atoms): 128 to 166 s each on 16 vCPUs (AMD EPYC, Intel Xeon).", "searches for saddles and their ends with a learned potential, and not DFT (162 atoms): 38 s on one shared H100.", "rev-vdW-DF2 force constants of an adsorbate by finite differences in our DFT code, 4 runs (162 atoms): 1,696 to 2,542 s each on 16 vCPUs (Intel Xeon)."]}